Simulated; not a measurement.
{"material": "amorphous BaHfO₃ on Ge", "family": "amorphous insulators on silicon, germanium and other cubic channels", "design": {"channel": "Ge", "host": "Ba", "guest": "Hf", "share": 0.5, "nitrogen": 0}, "what": "one cell of amorphous BaHfO₃", "formula": "Ba19Hf19O57", "method": "Quenched from the melt with the learned potential PET-MAD, which also gave the vibrations, and relaxed with its cell in r²SCAN (our DFT code). The gap with vibrations is from one snapshot, so its difference from the gap at rest is noisy. A gap is at Γ. It passes over one filled level for every 20 anions, and up to as many empty ones that are spread over fewer than ten atoms. The optical permittivity is from r²SCAN in VASP.", "check_against_measurements": {"summary": "This method failed its check, against internal photoemission from one group on 12 channels and photoemission from seven groups on silicon. Between channels, a change in the insulator's conduction edge over the channel's valence edge was 0.68 eV off (root mean square), where 0.5 was allowed and predicting no change gives 0.70. A change of insulator was 0.69 eV off for electrons, against 0.64, and 0.87 for holes, against 0.92. Without silica, both were about twice as far off as predicting no change. Against internal photoemission, the conduction edges of insulators other than silica lay 0.5 eV too low on silicon, on average, and 0.5 eV too high on germanium. Barriers for holes were 0.7 eV too high on average, and Al₂O₃'s and HfO₂'s on silicon 0.9 to 2.3 eV too high. Nine of the alloy channels weren't compared, SiGe among them. The channel's gap, which the barrier for electrons subtracts, is unchecked, as are the density, the permittivity and the bonds.", "properties": {}}, "caveats": ["By our own rule, a cell is partly crystallised if its cations' strongest Bragg peak is over half a perfect crystal's. Glassy ones have 0.15 to 0.4 of it, and some lie between.", "The hybrid's gaps of these glasses can miss those of real films by about 2 eV either way. Silica's is 9.9 eV against a measured 8.9 (Afanas'ev and Stesmans, 2000)."], "quench_ps": 13.8, "partly_crystallised": false, "density_g_cm3": 6.399, "optical_permittivity_zz": 3.379, "gap_ev": {"r2scan": 3.322, "hse06": 4.279, "dielectric_dependent_pbe0": 5.411, "dielectric_dependent_pbe0_with_vibrations": 5.298}, "cations": {"Ba": {"anions_around": 5.842, "median_bond_angstrom": 2.71}, "Hf": {"anions_around": 5.316, "median_bond_angstrom": 2.051}}, "largest_force_left_ev_angstrom": 0.056, "structure_from_learned_potential": {"lattice_angstrom": [[12.118, 0.0, 0.0], [0.0, 12.118, 0.0], [0.0, 0.0, 12.118]], "sites_fractional": [["O", 0.3341, 0.922, 0.3332], ["Ba", 0.3771, 0.244, 0.4482], ["O", 0.0903, 0.4584, 0.781], ["O", 0.8411, 0.8493, 0.2872], ["Ba", 0.2529, 0.2307, 0.1463], ["O", 0.5473, 0.8429, 0.3779], ["O", 0.9415, 0.6252, 0.2959], ["O", 0.307, 0.0238, 0.6118], ["O", 0.7788, 0.7833, 0.5944], ["O", 0.1243, 0.7721, 0.21], ["O", 0.8473, 0.3332, 0.2143], ["O", 0.3643, 0.6912, 0.2933], ["O", 0.4268, 0.9, 0.7706], ["Hf", 0.0096, 0.3531, 0.8834], ["Ba", 0.3778, 0.9656, 0.974], ["Ba", 0.7457, 0.1223, 0.9063], ["O", 0.3228, 0.8257, 0.1288], ["Hf", 0.5423, 0.3096, 0.0778], ["O", 0.2224, 0.3097, 0.5999], ["O", 0.5593, 0.3244, 0.9083], ["Hf", 0.2265, 0.1657, 0.6856], ["Ba", 0.447, 0.4979, 0.2611], ["Ba", 0.7422, 0.8815, 0.1201], ["Hf", 0.442, 0.929, 0.4616], ["O", 0.3861, 0.3855, 0.0803], ["Hf", 0.8289, 0.1751, 0.1954], ["O", 0.3793, 0.6011, 0.0826], ["O", 0.6072, 0.4539, 0.1113], ["O", 0.3802, 0.8115, 0.5597], ["O", 0.1851, 0.746, 0.6583], ["Hf", 0.9837, 0.7815, 0.3132], ["Ba", 0.7472, 0.5734, 0.2216], ["O", 0.699, 0.5208, 0.4212], ["Hf", 0.4666, 0.0472, 0.6995], ["O", 0.9216, 0.4788, 0.9505], ["O", 0.8737, 0.0817, 0.0696], ["Hf", 0.2122, 0.9184, 0.225], ["Hf", 0.465, 0.8108, 0.2329], ["O", 0.5269, 0.9654, 0.1648], ["O", 0.4251, 0.1765, 0.0186], ["O", 0.9446, 0.7251, 0.8296], ["O", 0.8784, 0.2677, 0.8195], ["Hf", 0.8515, 0.6252, 0.9111], ["Hf", 0.0693, 0.0955, 0.4083], ["O", 0.1706, 0.5636, 0.0351], ["O", 0.0905, 0.2271, 0.7687], ["Hf", 0.421, 0.2321, 0.8656], ["Ba", 0.0711, 0.0606, 0.9413], ["Hf", 0.584, 0.4678, 0.5216], ["O", 0.9444, 0.1506, 0.3226], ["O", 0.4331, 0.4472, 0.4684], ["Hf", 0.3072, 0.4878, 0.9766], ["O", 0.7168, 0.1045, 0.3009], ["Ba", 0.5988, 0.7529, 0.6765], ["Hf", 0.2803, 0.8717, 0.6912], ["O", 0.4938, 0.0789, 0.391], ["Ba", 0.2155, 0.6736, 0.463], ["O", 0.0875, 0.5237, 0.54], ["Ba", 0.9613, 0.8608, 0.6704], ["Ba", 0.3544, 0.4789, 0.6865], ["O", 0.6422, 0.3308, 0.5754], ["O", 0.0081, 0.7724, 0.4697], ["Ba", 0.7437, 0.9458, 0.4601], ["O", 0.2045, 0.0286, 0.11], ["Ba", 0.5603, 0.6193, 0.979], ["Hf", 0.0843, 0.3959, 0.6296], ["Ba", 0.7998, 0.2787, 0.4464], ["Ba", 0.8815, 0.6107, 0.5185], ["Ba", 0.0252, 0.4557, 0.1751], ["O", 0.5598, 0.5469, 0.6576], ["O", 0.7191, 0.5967, 0.8278], ["O", 0.5815, 0.7253, 0.1639], ["O", 0.5558, 0.9781, 0.5853], ["Ba", 0.1435, 0.6855, 0.8545], ["O", 0.1929, 0.8999, 0.8282], ["O", 0.9418, 0.325, 0.6011], ["Hf", 0.2485, 0.6547, 0.1676], ["O", 0.8507, 0.1068, 0.5642], ["O", 0.082, 0.2947, 0.0137], ["O", 0.4039, 0.2081, 0.6795], ["O", 0.7913, 0.6949, 0.0407], ["Ba", 0.7015, 0.396, 0.7708], ["O", 0.544, 0.1034, 0.8276], ["O", 0.3181, 0.3608, 0.8598], ["O", 0.6619, 0.1883, 0.1095], ["O", 0.9196, 0.041, 0.7881], ["Hf", 0.5619, 0.1066, 0.244], ["O", 0.2137, 0.5285, 0.2597], ["O", 0.4831, 0.2531, 0.2362], ["Hf", 0.9452, 0.1627, 0.6825], ["O", 0.292, 0.1175, 0.832], ["O", 0.0861, 0.1062, 0.5839], ["O", 0.0853, 0.9488, 0.336], ["O", 0.1929, 0.1733, 0.3517], ["O", 0.3609, 0.5873, 0.8608]]}, "structure_after_r2scan": {"lattice_angstrom": [[11.904, 0.026, 0.1], [0.026, 12.143, -0.233], [0.1, -0.233, 12.416]], "sites_fractional": [["O", 0.3363, 0.9483, 0.3182], ["Ba", 0.367, 0.2486, 0.449], ["O", 0.0872, 0.4603, 0.7794], ["O", 0.8429, 0.8483, 0.302], ["Ba", 0.2387, 0.2296, 0.1569], ["O", 0.5354, 0.8527, 0.3819], ["O", 0.9409, 0.627, 0.2997], ["O", 0.3217, 0.0302, 0.6086], ["O", 0.7774, 0.783, 0.5874], ["O", 0.1184, 0.7783, 0.2066], ["O", 0.8459, 0.3379, 0.2119], ["O", 0.3592, 0.701, 0.2918], ["O", 0.4212, 0.8896, 0.7661], ["Hf", 0.0072, 0.3537, 0.8805], ["Ba", 0.3886, 0.97, 0.9821], ["Ba", 0.7399, 0.1338, 0.9082], ["O", 0.3222, 0.8286, 0.1292], ["Hf", 0.5352, 0.3056, 0.0842], ["O", 0.2301, 0.3108, 0.6118], ["O", 0.5603, 0.3123, 0.9169], ["Hf", 0.2326, 0.1632, 0.6882], ["Ba", 0.4388, 0.4987, 0.2647], ["Ba", 0.7505, 0.8845, 0.1333], ["Hf", 0.4258, 0.9478, 0.4597], ["O", 0.3759, 0.3813, 0.0905], ["Hf", 0.8301, 0.1791, 0.1896], ["O", 0.3833, 0.5976, 0.0927], ["O", 0.6, 0.4506, 0.1198], ["O", 0.3258, 0.8306, 0.5185], ["O", 0.278, 0.6847, 0.6801], ["Hf", 0.9896, 0.7824, 0.323], ["Ba", 0.7438, 0.5783, 0.2251], ["O", 0.7028, 0.5093, 0.4154], ["Hf", 0.4644, 0.0398, 0.7055], ["O", 0.9267, 0.486, 0.9517], ["O", 0.8741, 0.0836, 0.0617], ["Hf", 0.2068, 0.9255, 0.2219], ["Hf", 0.4631, 0.82, 0.2374], ["O", 0.5312, 0.9693, 0.1672], ["O", 0.4142, 0.1749, 0.0236], ["O", 0.9452, 0.7279, 0.8294], ["O", 0.8729, 0.2769, 0.8179], ["Hf", 0.8551, 0.6288, 0.9125], ["Hf", 0.0499, 0.0962, 0.4138], ["O", 0.1729, 0.5728, 0.0318], ["O", 0.0864, 0.2268, 0.7675], ["Hf", 0.4163, 0.2274, 0.8727], ["Ba", 0.0647, 0.0672, 0.9338], ["Hf", 0.5851, 0.4656, 0.5162], ["O", 0.948, 0.1551, 0.3049], ["O", 0.4278, 0.4535, 0.4711], ["Hf", 0.3117, 0.4852, 0.9853], ["O", 0.7208, 0.1087, 0.2986], ["Ba", 0.6153, 0.7476, 0.6946], ["Hf", 0.2891, 0.8446, 0.6768], ["O", 0.4992, 0.0893, 0.3972], ["Ba", 0.2268, 0.6465, 0.4592], ["O", 0.0825, 0.5168, 0.5446], ["Ba", 0.9605, 0.8639, 0.6682], ["Ba", 0.3616, 0.483, 0.6979], ["O", 0.6435, 0.3301, 0.5675], ["O", 0.0255, 0.7645, 0.4734], ["Ba", 0.7337, 0.9486, 0.4609], ["O", 0.1956, 0.0271, 0.105], ["Ba", 0.5669, 0.6183, 0.9938], ["Hf", 0.085, 0.3936, 0.6318], ["Ba", 0.8091, 0.2878, 0.4344], ["Ba", 0.8825, 0.6097, 0.5106], ["Ba", 0.019, 0.4661, 0.1629], ["O", 0.5743, 0.5481, 0.6513], ["O", 0.72, 0.5989, 0.8323], ["O", 0.5863, 0.7338, 0.1725], ["O", 0.5492, 0.9699, 0.5858], ["Ba", 0.1474, 0.6726, 0.8455], ["O", 0.156, 0.8792, 0.7651], ["O", 0.9392, 0.322, 0.6026], ["Hf", 0.2473, 0.6619, 0.1668], ["O", 0.8978, 0.1028, 0.5244], ["O", 0.0722, 0.2913, 0.0076], ["O", 0.4137, 0.2075, 0.6992], ["O", 0.7952, 0.6968, 0.0437], ["Ba", 0.6927, 0.3976, 0.7657], ["O", 0.5393, 0.0858, 0.8401], ["O", 0.3124, 0.3557, 0.8702], ["O", 0.6581, 0.1891, 0.1158], ["O", 0.9025, 0.0494, 0.7678], ["Hf", 0.562, 0.1113, 0.2489], ["O", 0.2065, 0.5381, 0.2557], ["O", 0.4741, 0.2531, 0.2398], ["Hf", 0.9528, 0.1637, 0.6705], ["O", 0.2872, 0.106, 0.8323], ["O", 0.0999, 0.1064, 0.5905], ["O", 0.0799, 0.9513, 0.3382], ["O", 0.1793, 0.1791, 0.367], ["O", 0.3877, 0.5727, 0.8784]]}, "run_times": ["r²SCAN and HSE06 on the channel's crystal in our DFT code (8 atoms): 44 s on 16 vCPUs (Intel Xeon).", "melt, quench and vibrations of the glass with PET-MAD, 6 runs (95 atoms): 847 to 1,868 s each on 4 vCPUs (AMD EPYC, Intel Xeon).", "r²SCAN relaxation of the glass in our DFT code, 6 runs (95 atoms): 130 to 1,600 s each on 16 vCPUs (AMD EPYC, Intel Xeon).", "levels of the glass in our DFT code, once with HSE06 and twice with dielectric-dependent PBE0, 6 runs (95 atoms): 449 to 1,434 s each on 16 vCPUs (AMD EPYC, Intel Xeon).", "melt and quench of the insulator on the channel with PET-MAD, 10 runs (219 atoms): 975 to 1,292 s each on 16 vCPUs (AMD EPYC).", "r²SCAN relaxation of the stack in our DFT code, 10 runs (219 atoms): 273 to 597 s each on 16 vCPUs (AMD EPYC)."]}